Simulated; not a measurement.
{"formula": "La4AsP2N", "space_group": "Cmcm", "property": "spin–orbit splittings at the band edges", "method": {"name": "r²SCAN with spin–orbit coupling", "program": "dft", "known_error": "In our tests on 11 semiconductors with no atom heavier than tellurium, r²SCAN's split-off energies were typically 5% under the measured ones (in Carrier and Wei, arXiv:cond-mat/0403409), while its gaps are usually too narrow, and its spin splittings have had only one test against measurement (Sakano et al., arXiv:1205.3005)."}, "notes": ["The bands, and so the gap, were made self-consistent with spin–orbit coupling, with no atom moved.", "The crystal has an inversion, which with time reversal keeps every level twofold, so no band's spins are split.", "Coordinates of k are in the reciprocal axes of the conventional cell."], "caution": "The crystal's structure or ground state is in some doubt; see the notes after the results.", "values": {"r²SCAN_gap_without_the_coupling_eV": 0.29, "r²SCAN_gap_with_the_coupling_eV": 0.27, "valence_top_at": "Γ", "conduction_bottom_at": "zone-boundary point k = (0, 1, 0)", "valence_spin_splitting_meV": 0, "valence_spin_splitting_coefficient_α_eV_Å": 0, "conduction_spin_splitting_meV": 0, "conduction_spin_splitting_coefficient_α_eV_Å": 0}, "structure": {"cell": {"a": 4.225, "b": 14.045, "c": 14.672}, "sites": [["La", "4a", 0, 0, 0], ["La", "4c", 0, 0.4348, 0.25], ["La", "8f", 0, 0.2631, 0.6303], ["As", "4c", 0, 0.1109, 0.25], ["P", "8f", 0, 0.3676, 0.0524], ["N", "4c", 0, 0.843, 0.25]], "relaxed_in": "r²SCAN+rVV10", "starting_structure": "a calculated one from the Alexandria database"}, "ground_state": {"method": "r²SCAN+rVV10", "program": "dft", "energy_above_hull_meV_per_atom": 115, "magnetic_order": "none"}, "notes_on_the_results": {"notes": ["Without the coupling, neither edge is a threefold level that lies clear of the other bands, so no split-off energy is given.", "The remaining notes are on the crystal's structure and ground state.", "In r²SCAN+rVV10, a gap as narrow as this crystal's is often half the real one, or less."]}, "run_times": {"this_property": ["r²SCAN single point, 2 runs (16 atoms): 15 s (24 k-points) and 32 s (96 k-points) on 4 vCPUs (AMD EPYC).", "r²SCAN single point with band energies (16 atoms, 80 k-points, bands at 84 k-points): 21 s on 16 vCPUs (AMD EPYC).", "r²SCAN single point with band energies (16 atoms, 80 k-points, bands at 8 k-points): 28 s on 4 vCPUs (AMD EPYC).", "r²SCAN+SOC single point with band energies (16 atoms, 48 k-points, with a search for the band edges over many further k-points): 27 s on 16 vCPUs (AMD EPYC).", "Together these used 18 vCPU-minutes."]}}